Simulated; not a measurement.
{"formula": "Au5Ga2Sb2", "space_group": "P-1", "property": "Bader charges", "method": {"name": "r²SCAN, with Bader's analysis of the density", "program": "our DFT code", "known_error": "In our tests on over 100 crystals, our DFT code's and VASP's mean charges of an element differed by 0.01 e in the median, and by about 0.3 e at most, in perchlorates, where our DFT code's match a calculation with all the electrons."}, "notes": ["Sites are numbered by element in the order of the structure's list, and are given only where an element's atoms differ by 0.05 e or more.", "A Bader charge is not an oxidation state: in a salt it's usually smaller, and in an alloy it also counts how the atoms share the space.", "Our own script averages the atoms' charges, and gives any maximum of the density on a bond between two like atoms of a non-metal or metalloid to those atoms.", "Electrons between the atoms, as in an electride, count as an atom's unless the density has a maximum there.", "The values leave out spin–orbit coupling."], "structure": {"cell": {"a": 4.054, "b": 6.799, "c": 7.104, "alpha": 91.27, "beta": 106.91, "gamma": 98.09}, "sites": [["Au", "1a", 0, 0, 0], ["Au", "2i", 0.3211, 0.2988, 0.5304], ["Au", "2i", 0.4186, 0.686, 0.0526], ["Ga", "2i", 0.0152, 0.5303, 0.2575], ["Sb", "2i", 0.3312, 0.912, 0.7081]], "relaxed_in": "r²SCAN", "starting_structure": "a calculated one from the Alexandria database"}, "values": {"mean_charges_e": {"Au": -0.48, "Ga": 0.71, "Sb": 0.48}, "charges_of_unlike_sites_e": {"Au1": -0.37, "Au2": -0.57, "Au3": -0.43}, "mean_basin_volumes_Å3": {"Au": 22.2, "Ga": 14.4, "Sb": 22.6}}, "ground_state": {"method": "r²SCAN", "program": "our DFT code", "energy_above_hull_meV_per_atom": 66, "magnetic_order": "none"}, "run_times": {"this_property": ["Our DFT code, r²SCAN single point with Bader charges (9 atoms, 520 k-points): 24 s on 16 vCPUs (AMD EPYC)."]}}